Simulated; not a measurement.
{"formula": "BiCuF6", "space_group": "R-3", "property": "surface energy and band edges", "of": {"face": "(0 0 0 1)", "terminations": ["half a plane of Cu, with 3 F at 1.10 Å beneath it as cut", "half a plane of Cu, with 3 F at 1.10 Å beneath it as cut"]}, "method": {"name": "r²SCAN on a slab", "program": "dft"}, "notes": ["The cut leaves half of one plane on each side, and a face that ends in a whole plane can have very different values.", "The cut breaks 12.6 Cu–F (1.89 Å) bonds per nm², for the two new faces together.", "The slab's two sides end in the same planes, but their atoms may lie differently, so its energy and stress are their means, and any pair of numbers has one for each.", "The slab is bare and stoichiometric. A learned potential (PET-OMat) chose its cut and starting positions, from which r²SCAN relaxed it.", "The values leave out spin–orbit coupling.", "The remaining notes are on the crystal's structure and ground state.", "r²SCAN can choose the wrong magnetic order, or give one to a crystal that really has none."], "caution": "Some of these results are doubtful; see the notes after them.", "structure": {"cell": {"a": 5.244, "c": 14.45}, "sites": [["Bi", "3a", 0, 0, 0], ["Cu", "3b", 0, 0, 0.5], ["F", "18f", 0.0365, 0.3773, 0.2432]], "relaxed_in": "r²SCAN", "starting_structure": "a calculated one, made by putting other elements into a structure from the Materials Project or the Crystallography Open Database and relaxing it with the learned potential PET-OMat", "slab": {"atoms": 48, "thickness_A": 14.5, "surface_cell": {"a": 5.23, "b": 9.1, "gamma": 90.0}}}, "values": {"mean_surface_energy_J_per_m2": null, "ionisation_energy_eV": null, "electron_affinity_eV": null}, "ground_state": {"method": "r²SCAN", "program": "dft", "energy_above_hull_meV_per_atom": 31, "magnetic_order": "antiferromagnetic"}, "notes_on_the_results": {"notes": ["More than 3.5 Å below the face, neighbouring atoms move 0.6 Å against each other as the slab relaxes, so it may no longer be a piece of this crystal. So its figures are unreliable, and none is given as a value.", "The remaining notes are on the crystal's structure and ground state.", "In its magnetic order, a distortion strains the crystal by up to 0.3%, which is averaged out in the structure that is given.", "Without a U, the gap in r²SCAN of a compound with moments on an open d shell can be several times too narrow."], "on_the_method": {"known_error": "None applies, since it gives no value."}}, "run_times": {"this_property": ["The learned potential PET-OMat, first guess at the structure, which DFT may not use (16 atoms): 9 s on 4 vCPUs (AMD EPYC).", "The learned potential PET-OMat, screening and relaxations of candidate slabs, 5 runs: from 2.0 min (at most 96 atoms, 1 face) to 16 min (at most 96 atoms, 11 faces) on 16 vCPUs (AMD EPYC), summing to 29 min.", "r²SCAN relaxation in a fixed cell, 4 runs (spin-polarised, cell with vacuum): from 49 s (48 atoms, 12 k-points, 6 steps) to 5.0 min (64 atoms, 9 k-points, 18 steps) on 16 vCPUs (AMD EPYC), summing to 11 min.", "r²SCAN single point, 9 runs (spin-polarised): from 15 s (16 atoms, 144 k-points) to 2.2 min (80 atoms, 15 k-points, cell with vacuum) on 16 vCPUs (AMD EPYC), summing to 8.6 min.", "r²SCAN single point with band energies, 2 runs (spin-polarised): 10 s (16 atoms, 90 k-points, bands at 1 k-point) and 93 s (80 atoms, 15 k-points, bands at 22 k-points, cell with vacuum) on 16 vCPUs (AMD EPYC).", "r²SCAN single point with band energies (16 atoms, 32 k-points, bands at 1 k-point, spin-polarised): 17 s on 4 vCPUs (AMD EPYC).", "HSE06 single point with band energies (16 atoms, 32 k-points, bands at 2 k-points, spin-polarised): 43 s on 16 vCPUs (AMD EPYC).", "HSE06 single point (48 atoms, 6 k-points, spin-polarised, cell with vacuum): 2.8 min on 16 vCPUs (AMD EPYC).", "Together these used 14 vCPU-hours.", "These runs were for 4 cuts of its faces together."]}}